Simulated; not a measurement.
{"reaction": "SiH2Cl2 + H2O → SiH2Cl(OH) + HCl", "what": "Exchange of Cl in dichlorosilane (DCS) with H2O, in the gas", "ligands": {"OH": "hydroxo"}, "about": "Each species is calculated as one uncharged molecule in vacuum, in its lowest form found, whatever its form in a real solid, liquid or vapour. Molecules are chosen to fill series, and some have never been made.", "series": ["Exchange of X in SiH2X2 with H2O, in the gas", "Exchange of Cl in SiH2Cl2 with a co-reactant, in the gas"], "method": {"program": "Our DFT code, in Gaussian basis sets, with all electrons and scalar relativity (X2C).", "structures": "Shapes, conformers and spins were searched with the learned potential OrbMol-v2. The lowest few of each spin were then relaxed in PBE0-D3(BJ), which also gave the harmonic vibrations. That used x2c-TZVPPall on C and H, and the energies' basis on other atoms.", "energies": "Single points on those structures, each with a search for lower electronic states, in x2c-TZVPPall (quadruple zeta from K on) with added diffuse functions, and with no counterpoise correction. Open shells are unrestricted, and so is a singlet where that lowers it. Each species has the spin that is lowest in ωB97M-V, which is the main method. ωB97M(2) is a double hybrid.", "CCSD(T)": "On restricted Hartree–Fock orbitals, in x2c-TZVPPall, plus MP2's change on going to x2c-QZVPPall with added diffuse functions. Hf to Hg instead have cc-pwCVTZ-PP and cc-pwCVQZ-PP, with core potentials. The valence is correlated, with any shells just under it, and the rest is frozen. It isn't extrapolated to a complete basis.", "ωB97M-V in PySCF": "A repeat in a second code, PySCF, on the same structures, in def2-TZVPPD, which has core potentials beyond Kr and otherwise no relativity.", "thermal_terms": "An ideal gas at 1 bar, of rigid rotors with PBE0-D3(BJ)'s unscaled harmonic vibrations. The entropy of modes under about 100 cm⁻¹ is damped by Grimme's formula. Only one conformer counts, so entropies and free energies of floppy molecules are rough. All the methods share these terms, and the spin–orbit shift.", "charges_and_bond_orders": "Intrinsic charges and spin populations come from our DFT code's own form of intrinsic atomic orbitals, and bond orders are Wiberg–Mayer indices in similar orbitals.", "spin_orbit_coupling": "Only degenerate radicals' first-order lowering is counted, from their PBE0 orbitals, or for a free atom from our DFT code's built-in PBE atom."}, "check_against_measurements": "On 30 measured exchange enthalpies (nearly all the mean, per ligand, of replacing all of a centre's halides, methyls or hydrides with HF or water), ωB97M-V is off by a mean of 5 kJ/mol (11%), and passes the marks that were set beforehand. Its changes between like molecules are 19% off, and 58 of the 58 clear ones have the right sign. The other methods' mean errors are PBE0-D3(BJ) 15% on 32, r²SCAN-D4 10% on 32, ωB97M(2) 9.7%, CCSD(T) 7.6%. Cases that the two ωB97M functionals were probably fitted to don't count for those.", "check_of_the_search": "Of 139 random reactions that were searched again, with 2.5 times the effort and other random starts, 0 of 263 species and 2 of 32 saddles came out over 4 kJ/mol lower. The largest fall in a barrier was 41 kJ/mol (13%). The reaction enthalpies moved by a mean of 0.1 kJ/mol (0.04%). That leaves out 1 whose repeat hadn't ended.", "products_less_reactants": {"enthalpy_at_298_K_kJ_per_mol": {"ωB97M-V": -8.3, "PBE0-D3(BJ)": -2.8, "r²SCAN-D4": -8.4, "ωB97M(2)": -9.4, "CCSD(T)": -10.4, "ωB97M-V in PySCF": -8.9}, "agreement": "The 6 values leave its sign open, as at least one is within 4 kJ/mol of zero. They span 8 kJ/mol, or 91% of ωB97M-V's.", "its_parts_kJ_per_mol": {"ωB97M-V electronic energy": -2.1, "spin–orbit shift": 0.0, "PBE0-D3(BJ) zero-point energy": -5.8, "heating to 298 K": -0.4}, "PBE0-D3(BJ)_entropy_at_298_K_J_per_mol_K": 6, "ωB97M-V_Gibbs_energy_at_1_bar_kJ_per_mol": {"298 K": -10, "500 K": -12, "700 K": -13}, "D3(BJ)_dispersion's_part_of_PBE0's_value_kJ_per_mol": 1.5}, "barrier": {"path": "One step, in the reactant's spin, in which one molecule of the co-reactant binds to the centre, and passes a hydrogen to the leaving ligand's donor atom. No other mechanism was searched, and one may be faster. Any complex of the two reactants isn't calculated here. Where a Lewis acid meets a base such as NH3 or H2O, the barrier from their complex can be higher by 100 kJ/mol or more.", "search": "It's the lowest found in 16 tries with the learned potential OrbMol-v2, refined in PBE0-D3(BJ). It was followed downhill to both sides in PBE0-D3(BJ) too.", "check_against_measurements": "This kind of step is unchecked, as the check had no such case. A check on 9 measured activation energies (of β-hydride elimination from alkyls of B, Al and Ga, and of the decay of SiH4, Si2H6 and GeH4) missed its marks, as only 5 gave a saddle in PBE0. With ωB97M-V added for such saddles, 9 of the same cases give one, and ωB97M-V is off by a mean of 10 kJ/mol (6.3%), and most on Si2H6, whose saddle lies under its products. Its changes between like molecules are 83% off, and too few are clear for a verdict.", "from_the_separate_reactants_to_the_saddle_without_tunnelling": {"enthalpy_at_298_K_kJ_per_mol": {"ωB97M-V": 55.1, "PBE0-D3(BJ)": 49.8, "r²SCAN-D4": 46.0, "ωB97M(2)": 61.1, "CCSD(T)": 64.2, "ωB97M-V in PySCF": 55.0}, "agreement": "The 6 values agree on its sign. They span 18 kJ/mol, or 33% of ωB97M-V's.", "its_parts_kJ_per_mol": {"ωB97M-V electronic energy": 58.7, "spin–orbit shift": 0.0, "PBE0-D3(BJ) zero-point energy": 2.5, "heating to 298 K": -6.0}, "PBE0-D3(BJ)_entropy_at_298_K_J_per_mol_K": -147, "ωB97M-V_Gibbs_energy_at_1_bar_kJ_per_mol": {"298 K": 99, "500 K": 129, "700 K": 159}, "D3(BJ)_dispersion's_part_of_PBE0's_value_kJ_per_mol": -5.9}, "saddle_in_PBE0-D3(BJ)": {"imaginary_wavenumber_cm⁻¹": 262, "breaking": [{"bond": "O–H", "length_Å": 1.078, "order": 0.53}, {"bond": "Si–Cl", "length_Å": 2.57, "order": 0.31}], "forming": [{"bond": "Cl–H", "length_Å": 1.718, "order": 0.32}, {"bond": "Si–O", "length_Å": 1.778, "order": 0.55}], "moving_hydrogen's_intrinsic_charge_e": 0.37, "centre's_intrinsic_charge_e": 1.0, "atoms_Å": "Si 0.000 0.000 0.000; H 0.432 -1.398 -0.045; H 0.906 1.147 -0.022; Cl 0.620 -0.210 2.485; Cl -1.033 0.165 -1.819; O -1.440 0.325 0.990; H -0.983 0.079 1.935; H -2.277 -0.080 0.735"}}, "rates": {"method": "Transition-state theory for this one path, with no tunnelling or recrossing, for a free precursor molecule in 100 Pa of the co-reactant. It's capped where the step or its reverse would outrun the collisions of hard spheres 5 Å across. Where the two bind by over about 90 kJ/mol, most of the precursor can be held as their complex, and reacts more slowly than this. It's the forward rate alone, in the high-pressure limit, so a small molecule at a reactor's pressure can be far slower, and a surface far faster. The rates aren't checked against measurements, and an error of 10 kJ/mol changes one 8-fold at 300 °C. The methods share their entropies, whose error can be tenfold too, and isn't in the spread.", "200 °C": {"log10_of_the_rate_per_s": {"ωB97M-V": -3.8, "PBE0-D3(BJ)": -3.2, "r²SCAN-D4": -2.8, "ωB97M(2)": -4.5, "CCSD(T)": -4.8}, "spread_across_methods_in_powers_of_ten": 2.0, "in_ωB97M-V": {"set_by": "the saddle", "ΔH_kJ_per_mol": 55, "log10_of_the_prefactor_of_exp(−ΔH/RT)_per_s": 2.3}}, "300 °C": {"log10_of_the_rate_per_s": {"ωB97M-V": -2.7, "PBE0-D3(BJ)": -2.2, "r²SCAN-D4": -1.8, "ωB97M(2)": -3.2, "CCSD(T)": -3.5}, "spread_across_methods_in_powers_of_ten": 1.7, "in_ωB97M-V": {"set_by": "the saddle", "ΔH_kJ_per_mol": 55, "log10_of_the_prefactor_of_exp(−ΔH/RT)_per_s": 2.4}}, "400 °C": {"log10_of_the_rate_per_s": {"ωB97M-V": -1.9, "PBE0-D3(BJ)": -1.4, "r²SCAN-D4": -1.1, "ωB97M(2)": -2.3, "CCSD(T)": -2.6}, "spread_across_methods_in_powers_of_ten": 1.4, "in_ωB97M-V": {"set_by": "the saddle", "ΔH_kJ_per_mol": 56, "log10_of_the_prefactor_of_exp(−ΔH/RT)_per_s": 2.5}}}, "species": [{"species": "SiH2Cl2", "name": "dichlorosilane (DCS)", "formula": "H2Cl2Si", "spin": "singlet", "starts_relaxed": {"by the learned potential": 16, "by DFT, until clearly higher": 3}, "in_PBE0-D3(BJ)": {"bonds_to_the_centre": [{"ligand": "H", "count": 2, "distances_Å": {"Si–H": 1.474}, "bond_order": 0.9, "relaxed_force_constant_N_per_m": 296, "ligand's_intrinsic_charge_e": -0.12}, {"ligand": "Cl", "count": 2, "distances_Å": {"Si–Cl": 2.041}, "bond_order": 0.91, "relaxed_force_constant_N_per_m": 292, "ligand's_intrinsic_charge_e": -0.32}], "angles_degrees": {"Cl–Si–Cl": [110], "Cl–Si–H": [108, 109], "H–Si–H": [113]}, "centre's_charge_e": {"intrinsic": 0.88, "Bader": 2.83}, "dipole_moment_D": 1.18, "highest_filled_level_eV": -9.12, "orbital_gap_eV": 8.76, "zero_point_energy_kJ_per_mol": 53.5, "entropy_at_298_K_J_per_mol_K": 287, "strongest_harmonic_infrared_bands_[cm⁻¹,km/mol]": [[588, 163], [864, 216], [947, 95], [2267, 59], [2282, 73]], "atoms_Å": "Si 0.000 0.000 0.000; H 1.049 -0.837 -0.610; H 0.405 1.410 0.145; Cl -0.426 -0.746 1.852; Cl -1.660 -0.078 -1.185"}}, {"species": "H2O", "name": "water", "formula": "H2O", "smiles": "O", "spin": "singlet"}, {"species": "SiH2Cl(OH)", "name": "chloro(hydroxy)silane", "formula": "H3ClOSi", "spin": "singlet", "starts_relaxed": {"by the learned potential": 24, "by DFT, until clearly higher": 3}, "in_PBE0-D3(BJ)": {"bonds_to_the_centre": [{"ligand": "H", "count": 2, "distances_Å": {"Si–H": 1.473}, "bond_order": 0.91, "relaxed_force_constant_N_per_m": 299, "ligand's_intrinsic_charge_e": -0.14}, {"ligand": "Cl", "count": 1, "distances_Å": {"Si–Cl": 2.056}, "bond_order": 0.88, "relaxed_force_constant_N_per_m": 275, "ligand's_intrinsic_charge_e": -0.35}, {"ligand": "OH", "count": 1, "distances_Å": {"Si–O": 1.633}, "bond_order": 0.82, "relaxed_force_constant_N_per_m": 491, "ligand's_intrinsic_charge_e": -0.44}], "angles_degrees": {"Cl–Si–H": [106, 109], "Cl–Si–O": [111], "H–Si–H": [113], "H–Si–O": [106, 112]}, "centre's_charge_e": {"intrinsic": 1.09, "Bader": 2.93}, "dipole_moment_D": 1.41, "highest_filled_level_eV": -8.91, "orbital_gap_eV": 8.45, "zero_point_energy_kJ_per_mol": 86.5, "entropy_at_298_K_J_per_mol_K": 295, "strongest_harmonic_infrared_bands_[cm⁻¹,km/mol]": [[841, 144], [900, 267], [967, 95], [2244, 98], [3936, 109]], "atoms_Å": "Si 0.000 0.000 0.000; H 0.456 -1.324 -0.455; H -1.339 -0.038 0.628; Cl 1.288 0.672 1.455; O 0.032 0.968 -1.315; H -0.226 1.884 -1.217"}}, {"species": "HCl", "name": "hydrogen chloride", "formula": "HCl", "smiles": "Cl", "spin": "singlet"}], "run_times": ["search over shapes, conformers and spins, with the learned potential OrbMol-v2, 4 runs (2 to 6 atoms): 9 to 19 s each on 4 vCPUs (AMD EPYC).", "PBE0-D3(BJ) relaxations and vibrations, in our DFT code, 4 runs (2 to 6 atoms): 4 to 43 s each on 4 vCPUs (AMD EPYC).", "single points in four functionals, with PBE0's charges and bond orders, in our DFT code, 5 runs (2 to 8 atoms): 8 to 24 s each on 4 vCPUs (AMD EPYC).", "CCSD(T) in a triple-zeta basis, and MP2 in a quadruple-zeta one, in our DFT code, 3 runs (5 to 8 atoms): 6 to 14 s each on 8 vCPUs (AMD EPYC).", "CCSD(T) in a triple-zeta basis, and MP2 in a quadruple-zeta one, in our DFT code, 2 runs (2 to 3 atoms): 3 s each on 4 vCPUs (AMD EPYC).", "search for the saddle point, with the learned potential OrbMol-v2 (8 atoms): 84 s on 4 vCPUs (AMD EPYC).", "PBE0-D3(BJ) saddle search and vibrations, in our DFT code (8 atoms): 74 s on 4 vCPUs (AMD EPYC)."]}